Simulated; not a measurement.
{"formula": "SnS2", "space_group": "P-3m1", "property": "phonon-limited carrier mobility", "of": {"carriers": "electrons"}, "method": {"name": "Iterated Boltzmann equation with all phonons and electron–phonon matrix elements in PBEsol at the structure given, dipoles and quadrupoles included, on bands that our own script fitted to HSE06's, without spin–orbit coupling", "program": "ABINIT 10.8.3, and our DFT code for HSE06's bands", "known_error": "It leaves out defects, dopants and two-phonon scattering, and in our tests on ten mobilities it gave 0.7 to 3.2 times the measured value, and typically 1.7 times. None of those ten was across layers, where GaSe's electrons got 5 to 6.5 times their measured mobility."}, "notes": ["The conductivity mass is the harmonic mean over three axes.", "Values without an axis are means over directions.", "The phonon that bends the layers is hard to interpolate, and our own script may have corrected it, which moved that phonon by 15 to 27% in two tests.", "The acoustic phonons' share is that of the resistivity's mean over directions, on the coarser mesh of wavevectors.", "The remaining notes are on the crystal's structure and ground state.", "The gap in r²SCAN+rVV10 is typically 20 to 30% too narrow, by our tests."], "caution": "Some of these results are doubtful; see the notes after them.", "structure": {"cell": {"a": 3.661, "c": 5.965}, "sites": [["Sn", "1a", 0, 0, 0], ["S", "2d", "1/3", "2/3", 0.2455]], "relaxed_in": "r²SCAN+rVV10", "starting_structure": "a calculated one from the Materials Project"}, "values": {"drift_mobility_300K_cm2_per_V_s": 55, "drift_mobility_by_axis_300K_cm2_per_V_s": {"a": 67, "c": 31}, "weighted_mobility_300K_cm2_per_V_s": 130, "diffusion_coefficient_300K_cm2_per_s": 1.4, "momentum_relaxation_time_300K_fs": 15, "acoustic_branches_share_of_resistance_to_nearest_5_percent": 10, "conductivity_mass_300K_in_electron_masses": 0.46, "conductivity_mass_by_axis_300K_in_electron_masses": {"a": 0.36, "c": 1.0}, "density_of_states_mass_of_all_valleys_300K_in_electron_masses": 1.8, "effective_density_of_states_300K_1e19_per_cm3": 5.9, "modelled_seebeck_coefficient_at_1e18_per_cm3_300K_microvolt_per_K": -510, "modelled_highest_power_factor_300K_microwatt_per_cm_K2": 12, "electronic_permittivity": 6.7, "static_permittivity": 13.7, "highest_phonon_energy_meV": 43}, "ground_state": {"method": "r²SCAN+rVV10", "program": "our DFT code", "energy_above_hull_meV_per_atom": 0, "magnetic_order": "none"}, "notes_on_the_results": {"notes": ["The power factor isn't converged with the carriers' mesh of wavevectors.", "The electrons lie in six valleys near k = (0, 0.47, 0.32) in the cell's reciprocal vectors. The band's next minimum is 0.59 eV further from the gap, in one valley at Γ. The valleys' places and number are PBEsol's.", "The permittivities are PBEsol's, with its gap widened by 1.02 eV, as much as HSE06 widens it between PBEsol's edges. 1/ε∞ − 1/ε₀, together with the polar phonons' energy, sets how strongly those of long wavelength scatter. At shorter wavelengths the scattering keeps more of PBEsol's own screening.", "The Seebeck coefficient and the power factor are from a model with these carriers alone, in which the conductivity is a power of the energy, fitted to the Boltzmann equation's solution. The power factor is the highest within the doping that the model covers, at about 5 × 10¹⁹ per cm³. The model leaves out scattering by dopants, screening by their carriers, and phonon drag. In our tests on 19 samples of seven crystals, within the doping that it covers, it gave 0.3 to 1.4 times the measured Seebeck coefficients, and typically 0.8 times. It gave 1.2 to 6 times four measured power factors. With a third as many wavevectors the power factor is 29% higher, so it isn't converged and is probably too high.", "With PBEsol's own bands (conductivity mass 0.46 mₑ) and electronic permittivity (7.9), the mobility would be about 1.2 times as high. With a third as many wavevectors for the carriers, the mobility is 14% higher, so a finer mesh would probably lower it further. That is for the mean. The coarser mesh gives 79 in the basal plane and 31 along c."]}, "run_times": {"this_property": ["ABINIT, PBEsol search for band valleys with its ground state (3 atoms): 60 s on 32 vCPUs (AMD EPYC).", "ABINIT, PBEsol DFPT electron–phonon coupling with its ground state and iterative Boltzmann mobilities (3 atoms, 75-point q-mesh, k-meshes up to 58×58×12 near the band edge): 7.8 min on 60 vCPUs (AMD EPYC)."]}}